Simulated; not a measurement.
{"material": "amorphous W₆₂Zn₃₈", "nominal_atomic_percent": {"W": 62.0, "Zn": 38.0}, "how_its_cells_were_made": "The learned potential PET-MAD-S 1.6 cooled 6 melts of about 100 atoms (starting temperature 2500 to 3000 K) at 20 to 180 K/ps, with its pressure corrected to DFT's, to 45% of their starting temperature, and then to 300 K in a few ps. VASP, in r²SCAN at one k-point, without spin, then relaxed each glass's atoms and volume at 0 K. So fast a quench leaves more disorder than a real glass has, and the composition may really crystallise or unmix.", "cells": 6, "density": {"method": "The volume that VASP's r²SCAN gave after the learned potential's quench.", "known_error": "Against 31 measured amorphous metals it was 3% high on average, and its root-mean-square error in a change was 9%.", "g_per_cm3": 14.9}, "resistivity": {"method": "Calculated by the Kubo–Greenwood formula, in r²SCAN without spin, by our plane-wave PAW DFT code, at 500 eV on a shifted 3×3×3 mesh. The formula's delta function is broadened to a half-width of 0.1 eV at 1/e of its height. The cells' conductivities are averaged over the axes and then over the cells. The structure is VASP's relaxed one, with no thermal motion, so the temperature enters only by the Fermi function. Spin–orbit coupling, localisation beyond the cell, and a real sample's impurities, voids and surfaces are left out.", "known_error": "It narrowly missed our bar on 93 measured amorphous metals with under 40% of Mn, Fe and Co. It was about 10% low on average, and the root-mean-square error of the logarithm was 26% (32% among films), against 53% for one constant. By a split made afterwards, the 71 that are based on transition metals give 21% against 28%, with 83% of clearly different pairs in the right order, where our bar is 85%. All ten that measure over 300 µΩ cm came out at 0.4 to 0.7 of that. Only one of the 93 held nitrogen, and none was a boride or phosphide of an early transition metal.", "numerical_tests": "In tests on other cells, a 4×4×4 mesh moved seven resistivities by −2 to +7%. In PBEsol, 200 atoms moved three glasses' by about 1%, and raised a better conductor's by 19%. Our own sum on VASP's matrix elements agreed within 3% in three cells, in r²SCAN and PBEsol.", "cautions": ["Some of these results are doubtful; see the notes after them."], "at_300_k_microohm_cm": 186.0, "its_standard_error_over_the_cells": 1.0, "by_cell_microohm_cm": {"1": 191.0, "2": 188.0, "3": 186.0, "4": 185.0, "5": 183.0, "6": 182.0}, "at_other_broadenings_microohm_cm": {"0.05 eV": 199.0, "0.2 eV": 182.0, "0.4 eV": 171.0}, "notes_on_the_results": {"cautions": ["In cells 1, 2 and 5, Bragg reflections are stronger than in most of our glasses, and such partial order can lower the resistivity.", "In cells 1, 4 and 5, the program found no broadening at which the conductivity is level at 300 K.", "Among the checked alloys that were calculated at 100 to 200 µΩ cm, one constant did as well as this method (22%), so a small difference from another such alloy may not be real."]}}, "thermal_conductivity": {"method": "The electrons' part is from the same Kubo–Greenwood sums, in r²SCAN without spin, by our plane-wave PAW DFT code. The vibrations' part is by the harmonic theory of Allen and Feldman, in r²SCAN without spin, by our plane-wave PAW DFT code. That relaxed the atoms of cells 1 and 2 again, and found the force constants by perturbation theory, at 500 eV and Γ with the levels smeared by 0.2 eV. They were interpolated to 4×4×4 wavevectors, and the theory's delta function was given a standard deviation of 0.47 to 0.48 meV. The structure is frozen at every temperature. Anharmonicity and the long free paths of sound waves are left out.", "known_error": "It failed our check on 17 totals from laboratories, with a root-mean-square error of the logarithm of 44%, against 42% for a guess from one resistivity for all. Without one paper's three Fe–Sn films, whose values are indirect, those are 27 and 39%. By a split made afterwards, the seven non-magnetic ones, all bulk glasses of Zr or Pd, give 9 and 15%, but are too few to judge by. The electrons' part has the resistivity's error. In five non-magnetic glasses the vibrations' part was 0.4 to 0.8 of what the measured total leaves after the Wiedemann–Franz law. Only room temperature was compared.", "total_at_300_k_w_per_m_k": 4.48, "electrons_part_at_300_k_w_per_m_k": 3.94, "their_lorenz_number_v2_per_k2": 2.44e-08, "vibrations_part_at_300_k_w_per_m_k": 0.54, "total_by_temperature_w_per_m_k": {"100 K": 1.76, "150 K": 2.47, "200 K": 3.16, "250 K": 3.82, "300 K": 4.48, "400 K": 5.8, "500 K": 7.14, "600 K": 8.53}}, "thermopower": {"method": "The same Kubo–Greenwood sums, in r²SCAN without spin, by our plane-wave PAW DFT code.", "known_error": "It isn't converged in the mesh or the broadening, and halving or doubling that flipped its sign in about a third of 270 alloys. In three papers' nine glasses, eight of them based on Ca or Ga, its sign was right, and its root-mean-square error was 4 µV/K, against 6 for guessing zero. It didn't follow their changes with composition.", "at_300_k_microvolt_per_k": -1.9, "its_standard_error_over_the_cells": 3.0, "at_other_broadenings_microvolt_per_k": {"0.05 eV": -1.1, "0.2 eV": -0.5}}, "density_of_states": {"method": "Our sums over the same levels, in r²SCAN without spin, by our plane-wave PAW DFT code, each broadened by exp(−x²/s²) with s = 0.15 eV, and counting both spins.", "known_error": "It wasn't checked against measurements. A measured Sommerfeld coefficient is larger than the bare one, by the electrons' coupling to vibrations and spins.", "at_the_fermi_level_per_ev_and_atom": 0.49, "bare_sommerfeld_coefficient_mj_per_k2_and_mole_of_atoms": 1.2, "by_depth_below_the_fermi_level_per_ev_and_atom": {"0.5 eV": 0.61, "1 eV": 0.73, "1.5 eV": 0.83, "2 eV": 0.9, "2.5 eV": 0.95, "3 eV": 0.86, "3.5 eV": 0.68, "4 eV": 0.55, "4.5 eV": 0.56, "5 eV": 0.52, "5.5 eV": 0.41, "6 eV": 0.27, "6.5 eV": 0.23, "7 eV": 0.87, "7.5 eV": 3.58, "8 eV": 2.7}}, "thermodynamics": {"method": "Our harmonic sums over the modes of cells 1 and 2, in r²SCAN without spin, by our plane-wave PAW DFT code, at constant volume and with no part for electrons or spins.", "known_error": "They weren't checked against measurements. They leave out anharmonicity, expansion, the glass transition and the configurational entropy.", "heat_capacity_j_per_g_k": {"100 K": 0.124, "150 K": 0.15, "200 K": 0.162, "250 K": 0.168, "300 K": 0.171, "400 K": 0.175, "500 K": 0.177, "600 K": 0.178}, "vibrational_entropy_at_300_k_j_per_k_and_mole_of_atoms": 36.7, "zero_point_energy_mev_per_atom": 27.4}, "notes_on_the_results": {"remarks": ["4 of the 6 melts showed Bragg peaks at first, and ended amorphous only when cooled again, faster."]}, "run_times": ["r²SCAN ground state and Kubo–Greenwood sums in our DFT code, 6 runs (100 atoms): 224 to 266 s each on 16 vCPUs (AMD EPYC).", "r²SCAN relaxation, perturbation theory and Allen–Feldman sums in our DFT code, 2 runs (100 atoms): 720 to 772 s each on 16 vCPUs (AMD EPYC)."]}